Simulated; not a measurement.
{"formula": "YMn6AlGe5", "space_group": "P-6m2", "property": "orbital make-up of the electronic states", "method": {"name": "r²SCAN, with Löwdin's projections of the states", "program": "our DFT code", "known_error": "In our tests on 61 crystals, our DFT code and VASP agreed within 0.05 eV on a centre and 1 point on a share nine times in ten, but another choice of orbitals often changes a share by 10 to 60% of itself, and typically moves a centre by 0.1 eV, or by 0.3 for an early metal's d and 0.7 for a metal's p."}, "notes": ["Our DFT code projects the states on free atoms' orbitals, made orthogonal by Löwdin's method, and our own script averages over energy, so counts and shares are approximate.", "A shell's centre is the mean energy of the middle 80% of its filled states, over all its element's atoms, and its marks are the means around their 10% and 90% points. Its count includes its share of the bonds, so a formally empty shell has one too.", "Energies are from the Fermi level, and states are counted down to −12 eV, or −17 for Y 4d, Al 3p, Ge 4s and Ge 4p. A shell may have gaps between its marks, so its centre is a mean and needn't be a level. Weight in a distant band can pull a mark far out, and the centre too.", "Densities of states are of both spins, and are converged to about 5%, except beside narrow peaks and in dips. Those at the Fermi level are averaged over about 0.1 eV, so beside a steep edge they take in its tail.", "The rest of the states lies in shells that aren't named, such as most elements' outer s, or in no orbital, as between the atoms. Most metals' empty p shells aren't projected on, so their neighbours' counts and shares take in part of that weight.", "The d shell of Y is wide enough to take in part of the neighbours' states, so its weight in the filled states and at the Fermi level can be too high.", "The remaining notes are on the crystal's structure and ground state.", "A non-collinear magnetic order, of which none was calculated, may be lower.", "r²SCAN can give a metal moments that are too large, or that the real one lacks, and can choose the wrong order.", "r²SCAN's large moments on Mn made several metals' volumes over 5% too large in our tests."], "caution": "The crystal's structure or ground state is in some doubt; see the notes after the results.", "values": {"filled_shells": {"Y 4d": {"electrons_per_atom": 2.4, "centre_eV": -2.97, "lower_mark_eV": -8.6, "upper_mark_eV": -0.4}, "Mn 3d": {"electrons_per_atom": 5.8, "centre_eV": -2.37, "lower_mark_eV": -4.3, "upper_mark_eV": -0.6}, "Al 3p": {"electrons_per_atom": 2.2, "centre_eV": -3.66, "lower_mark_eV": -9.7, "upper_mark_eV": -1.0}, "Ge 4s": {"electrons_per_atom": 1.4, "centre_eV": -8.86, "lower_mark_eV": -11.1, "upper_mark_eV": -3.9}, "Ge 4p": {"electrons_per_atom": 3.0, "centre_eV": -3.38, "lower_mark_eV": -6.9, "upper_mark_eV": -0.9}}, "states_at_the_fermi_level_per_eV_per_atom": 0.48, "mean_states_per_eV_per_atom_in_ranges_from_the_fermi_level": {"−1.5 to 0 eV": 0.72, "−0.3 to 0 eV": 0.64, "0 to 0.3 eV": 0.41, "0 to 1.5 eV": 0.53}, "shares_at_the_fermi_level_percent": {"Mn 3d": 64, "Ge 4p": 17, "Y 4d": 8, "Al 3p": 2, "Ge 4s": 2, "the rest": 7}, "states_at_the_fermi_level_per_eV_per_atom_of_its_element": {"Y 4d": 0.51, "Mn 3d": 0.66, "Al 3p": 0.14, "Ge 4s": 0.022, "Ge 4p": 0.21}}, "structure": {"cell": {"a": 5.245, "c": 8.285}, "sites": [["Y", "1a", 0, 0, 0], ["Mn", "6n", 0.5008, 0.4992, 0.2489], ["Al", "1d", "1/3", "2/3", 0.5], ["Ge", "1c", "1/3", "2/3", 0], ["Ge", "1e", "2/3", "1/3", 0], ["Ge", "1f", "2/3", "1/3", 0.5], ["Ge", "2g", 0, 0, 0.3472]], "relaxed_in": "r²SCAN", "starting_structure": "a calculated one, made by putting other elements into a structure from the Materials Project or the Crystallography Open Database and relaxing it with the learned potential PET-OMat"}, "ground_state": {"method": "r²SCAN", "program": "our DFT code", "energy_above_hull_meV_per_atom": 49, "magnetic_order": "antiferromagnetic"}, "notes_on_the_results": {"notes": ["Within 1.5 eV of the Fermi level the density of states, per eV and atom and averaged over about 0.1 eV, is highest (0.92) at −1.05 eV. Within 1.5 eV of the Fermi level it is lowest (0.33) at +0.70 eV.", "The remaining notes are on the crystal's structure and ground state.", "In its magnetic order, a distortion strains the crystal by up to 0.3% and shifts atoms by up to 0.09 Å, which is averaged out in the structure that is given."]}, "run_times": {"this_property": ["Our DFT code, r²SCAN single point with density of states (26 atoms, 7×7×7 k-mesh, 13×13×13 k-mesh for the density of states, spin-polarised): 9.2 min on 16 vCPUs (AMD EPYC)."]}}